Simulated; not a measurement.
{"formula": "Al2SiO5", "space_group": "Pnma", "property": "surface energy and band edges", "of": {"face": "(0 0 1)", "termination": "AlSiO2, with 2 O at 0.14 Å beneath it as cut"}, "method": {"name": "r²SCAN on a slab, with HSE06 for the band edges that are marked so", "program": "dft", "known_error": "In our tests on ten faces, ionisation energies were on average 0.4 eV off in HSE06 and 0.8 in r²SCAN, and up to 1.1 and 1.7 too low (MgO), and seven faces' affinities 0.3 and 0.4 eV off on average, and up to 0.9 and 1.2; the surface energy is untested."}, "notes": ["The band edges are the crystal's own, and leave out the face's states in the gap.", "The cut breaks 4.5 Al–O (1.75 Å) and 4.5 Si–O (1.64 Å) bonds per nm², for the two new faces together.", "The slab is bare and stoichiometric. A learned potential (PET-OMat) chose its cut and starting positions, from which r²SCAN relaxed it, with its middle held. A reconstruction may have been missed.", "The remaining notes are on the crystal's structure and ground state.", "The gap in r²SCAN is typically 20 to 30% too narrow, by our tests."], "caution": "Some of these results are doubtful; see the notes after them.", "values": {"surface_energy_J_per_m2": 1.62, "ionisation_energy_eV": 8.85, "electron_affinity_eV": 2.89, "ionisation_energy_hse06_eV": 9.71, "electron_affinity_hse06_eV": 2.64, "gap_at_face_eV": 5.33, "filled_surface_states_above_valence_top_eV": 0.63, "tensile_surface_stress_averaged_over_directions_N_per_m": -2.3, "outer_atoms_move_out_from_slab_middle_A": {"O": {"least": 0.1, "greatest": 0.34}, "Al": -0.75, "Si": -0.93}}, "structure": {"cell": {"a": 7.68, "b": 5.767, "c": 7.499}, "sites": [["Al", "4a", 0, 0, 0], ["Al", "4c", 0.1549, 0.25, 0.3575], ["Si", "4c", 0.3403, 0.25, 0.8464], ["O", "4c", 0.0017, 0.25, 0.5231], ["O", "4c", 0.0665, 0.25, 0.1431], ["O", "4c", 0.4091, 0.25, 0.6399], ["O", "8d", 0.2227, 0.0143, 0.8742]], "relaxed_in": "r²SCAN", "starting_structure": "a measured one from the Crystallography Open Database", "slab": {"atoms": 96, "thickness_A": 22.5, "surface_cell": {"a": 5.77, "b": 7.68, "gamma": 90.0}}}, "ground_state": {"method": "r²SCAN", "program": "dft", "energy_above_hull_meV_per_atom": 0, "magnetic_order": "none"}, "notes_on_the_results": {"notes": ["Relaxing forms new Si–O bonds of 1.65 Å in place of severed ones.", "It moves Si atoms by up to 1.2 Å, so the values are of a face that has rearranged, and may no longer end as it was cut."]}, "run_times": {"this_property": ["The learned potential PET-OMat, first guess at the structure, which DFT may not use (32 atoms): 12 s on 4 vCPUs (Intel Xeon).", "The learned potential PET-OMat, screening and relaxations of candidate slabs, 4 runs: from 5.0 min (at most 128 atoms, 1 face) to 16 min (at most 128 atoms, 12 faces) on 16 vCPUs, summing to 36 min.", "r²SCAN relaxation in a fixed cell (64 atoms, 9 k-points, cell with vacuum, 5 steps): 40 s on 4 vCPUs (Intel Xeon 6975P-C).", "r²SCAN relaxation in a fixed cell, 5 runs (cell with vacuum): from 21 s (64 atoms, 9 k-points, 6 steps) to 2.7 min (192 atoms, 6 k-points, 6 steps) on 16 vCPUs (AMD EPYC), summing to 6.0 min.", "r²SCAN single point, 6 runs: from 13 s (32 atoms, 48 k-points) to 80 s (64 atoms, 12 k-points, cell with vacuum) on 4 vCPUs, summing to 3.1 min.", "r²SCAN single point, 6 runs (cell with vacuum): from 19 s (128 atoms, 2 k-points) to 1.8 min (192 atoms, 6 k-points) on 16 vCPUs (AMD EPYC), summing to 4.1 min.", "r²SCAN single point with band energies, 3 runs (cell with vacuum): from 67 s (96 atoms, 12 k-points, bands at 22 k-points) to 3.0 min (192 atoms, 6 k-points, bands at 14 k-points) on 16 vCPUs (AMD EPYC), summing to 5.4 min.", "r²SCAN single point with band energies, 2 runs (32 atoms, bands at 1 k-point): 8 s (16 k-points) and 9 s (36 k-points) on 4 vCPUs (AMD EPYC).", "HSE06 single point with band energies (32 atoms, 16 k-points, bands at 2 k-points): 36 s on 16 vCPUs (AMD EPYC).", "HSE06 single point, 2 runs (64 atoms, 6 k-points, cell with vacuum): 4.9 to 8.9 min each on 16 vCPUs (AMD EPYC).", "HSE06 single point (128 atoms, 2 k-points, cell with vacuum): 32 min on 32 vCPUs (AMD EPYC).", "Together these used 35 vCPU-hours.", "These runs were for 3 cuts of its faces together."]}}